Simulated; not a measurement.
{"formula": "Mg2CrTi3S8", "space_group": "R-3m", "property": "band gap", "method": {"name": "HSE06, without phonons or spin–orbit coupling", "program": "dft", "known_error": "In our tests on 44 magnetic insulators of 3d metals, HSE06 missed the measured gap, mostly an edge of absorption, by 0.7 eV on average, and was usually too wide."}, "notes": ["The least direct gap is taken within one spin.", "HSE06's band edges were sought on its k-mesh, at points where the ground state's bands lie at or near their edges, and where its own levels pointed to a narrower gap. So a place that symmetry doesn't fix is usually taken from those bands, and is only rough.", "HSE06 can open a false gap in a magnetic chalcogenide, pnictide or intermetallic compound of V, Cr, Fe, Co or Ni that is really a metal, or make a real gap far too wide: in one of our tests three times the measured one.", "Coordinates of k are in the reciprocal axes of the conventional cell.", "The remaining notes are on the crystal's structure and ground state.", "Without a U, r²SCAN can turn an insulating sulfide or selenide with moments into a metal, as r²SCAN did GaV₄S₈ in our tests, though most such metals had no gap in HSE06 either.", "r²SCAN can give a metal moments that are too large, or that the real one lacks, and can choose the wrong order."], "caution": "The crystal's structure or ground state is in some doubt; see the notes after the results.", "structure": {"cell": {"a": 7.257, "c": 18.107}, "sites": [["Mg", "6c", 0, 0, 0.3747], ["Cr", "3a", 0, 0, 0], ["Ti", "9d", 0.5, 0, 0.5], ["S", "6c", 0, 0, 0.2412], ["S", "18h", 0.1518, 0.8482, 0.0853]], "relaxed_in": "r²SCAN", "starting_structure": "a calculated one from the Materials Project"}, "values": {"band_gap_eV": 1.15, "gap_type": "indirect", "valence_top_at": "near k = (0.25, 0.25, 1.5)", "conduction_bottom_at": "Γ", "least_direct_gap_eV": 1.56, "least_direct_gap_at": "near k = (0, 0.11, 0.56)"}, "ground_state": {"method": "r²SCAN", "program": "dft", "energy_above_hull_meV_per_atom": 61, "band_gap_eV": 0.0, "magnetic_order": "ferromagnetic", "kind_of_order_is_decided_in_this_method": false}, "notes_on_the_results": {"notes": ["Both edges belong to the majority spin.", "The structure was relaxed as a metal's, since r²SCAN leaves it no gap.", "The remaining notes are on the crystal's structure and ground state.", "The magnetic order is undecided, since the lowest states are too close to rank with confidence."]}, "run_times": {"this_property": ["HSE06 single point with band energies (14 atoms, 4×4×4 k-mesh, bands at 5 k-points, spin-polarised): 72 s on 16 vCPUs (AMD EPYC)."]}}